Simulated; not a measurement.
{"formula": "Ti2V3Si4", "space_group": "P2_1/c", "property": "relaxed structure and formation energy", "method": {"name": "r²SCAN", "program": "dft", "known_error": "On alloys and other crystals with few anions or none in our tests, it missed measured formation enthalpies by 0.05 eV per atom and volumes by 1.5% on average. Its competing phases and elements may have used any of our builds. Put on one zero, their energies agreed within 0.13 meV per atom in nine of ten, but about one magnetic run in fifty ended in another state."}, "notes": ["A learned potential took the relaxation's first steps, and DFT finished it. No distortion of lower symmetry was looked for, except any that an order of spins or orbitals brings, so the crystal may be unstable against one.", "The hull is built from a list of measured and predicted phases of these elements, in the same method. Most of those were relaxed by a learned potential and then loosely by DFT, which in a few left the potential's cell as it was.", "In our tests the cohesive energies of 22 transition metals missed by 0.4 eV per atom on average, and a compound carries its elements' errors in proportion.", "The states at the Fermi level are averaged over about 0.1 eV.", "A label such as V1 counts that element's sites, in the structure's order.", "The formation energy is relative to ω-Ti (lower in r²SCAN than its usual form), bcc V and diamond Si.", "Our list of phases has no other structure of this formula, so none was compared."], "structure": {"cell": {"a": 6.443, "b": 6.435, "c": 6.318, "beta": 109.73}, "sites": [["Ti", "4e", 0.3122, 0.1699, 0.4418], ["V", "2a", 0, 0, 0], ["V", "4e", 0.2472, 0.6762, 0.2541], ["Si", "4e", 0.0103, 0.1293, 0.6332], ["Si", "4e", 0.4233, 0.5358, 0.6468]], "relaxed_in": "r²SCAN", "before_relaxation": {"source": "a calculated one from the Alexandria database", "space_group": "P2_1/c", "cell": {"a": 6.477, "b": 6.468, "c": 6.342, "beta": 109.73}, "sites": [["Ti", "4e", 0.3129, 0.1692, 0.4423], ["V", "2a", 0, 0, 0], ["V", "4e", 0.2477, 0.676, 0.2545], ["Si", "4e", 0.0115, 0.1299, 0.6337], ["Si", "4e", 0.423, 0.5354, 0.6471]]}}, "values": {"formation_energy_eV_per_atom": -0.751, "energy_above_hull_meV_per_atom": 0, "cohesive_energy_eV_per_atom": 5.42, "band_gap_eV": 0.0, "states_at_fermi_level_per_eV_per_atom": 0.45, "unenhanced_sommerfeld_coefficient_mJ_per_K2_per_mol_of_atoms": 1.06, "density_g_per_cm3": 4.86, "volume_Å3_per_atom": 13.7, "magnetic_order": "none", "dimensions_of_bonding": 3, "is_polar": false, "nearest_neighbours_Å": {"Si–Si": 2.34, "V–Si": 2.37, "Ti–Si": 2.58}, "neighbours": {"Ti": "7 Si at 2.58 to 2.75 Å, 8 V at 3.01 to 3.46 Å and 3 Ti (1 at 3.16 and 2 at 3.32 Å)", "V1": "6 Si (2 at 2.48, 2 at 2.52 and 2 at 2.58 Å), 4 V (2 at 2.78 and 2 at 2.81 Å) and 4 Ti (2 at 3.03 and 2 at 3.04 Å)", "V2": "6 Si at 2.37 to 2.52 Å, 4 V (1 at 2.78, 1 at 2.81 and 2 at 3.30 Å) and 6 Ti at 3.01 to 3.46 Å", "Si1": "1 Si at 2.34 Å, 5 V at 2.37 to 2.52 Å and 3 Ti (1 at 2.59, 1 at 2.63 and 1 at 2.75 Å)", "Si2": "4 V at 2.39 to 2.58 Å, 1 Si at 2.42 Å and 4 Ti at 2.58 to 2.73 Å"}, "lowest_mixture_of_other_formulas": [{"formula": "V5Si3", "space_group": "I4/mcm", "share_of_atoms": 0.508, "formation_energy_eV_per_atom": -0.622, "structure_is_from": "the Materials Project"}, {"formula": "TiSi", "space_group": "Pnma", "share_of_atoms": 0.444, "formation_energy_eV_per_atom": -0.796, "structure_is_from": "the Materials Project"}, {"formula": "VSi2", "space_group": "P6_222", "share_of_atoms": 0.048, "formation_energy_eV_per_atom": -0.464, "structure_is_from": "the Materials Project"}], "energy_above_that_mixture_meV_per_atom": -59}, "notes_on_the_results": {"notes": ["The relaxed crystal is itself among the listed phases, one from Alexandria.", "No lower state came from starting with parallel or opposed spins."]}, "run_times": {"relaxation_and_ground_state": ["The learned potential PET-OMat, first guess at the structure, which DFT may not use (18 atoms): 10 s on 4 vCPUs (AMD EPYC).", "r²SCAN single point (18 atoms, 36 k-points, spin-polarised): 22 s on 4 vCPUs (AMD EPYC).", "r²SCAN single point, 12 runs: from 8 s (18 atoms, 150 k-points, light settings) to 27 s (18 atoms, 150 k-points, spin-polarised, light settings) on 16 vCPUs, summing to 3.5 min.", "r²SCAN relaxation (18 atoms, 150 k-points, 5 steps): 17 s on 16 vCPUs (AMD EPYC).", "r²SCAN single point with band energies (18 atoms, 180 k-points, bands at 282 k-points): 29 s on 16 vCPUs (AMD EPYC).", "Together these used 71 vCPU-minutes."]}}